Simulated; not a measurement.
{"formula": "HfZr2Se6", "space_group": "P-3m1", "property": "refractive index and optical absorption", "method": {"name": "r²SCAN+rVV10 by independent particles, moved to HSE06's gap, without excitons, local fields, phonons or spin–orbit coupling", "program": "dft", "known_error": "In our tests on 54 crystals with direct gaps over 1.2 eV, it missed the refractive index measured below the gap by 3% on average, while Abbe numbers were about a quarter too high, and absorption near the edge was often only half the measured."}, "notes": ["Local fields would lower the index and the absorption most for light polarised perpendicular to its layers. In our tests on four layered semiconductors, that index less the one within the layers was 0.2 to 0.6 too high, so a large birefringence may be half the real one, and a small one many times too small or of the wrong sign.", "The onsets share the error of HSE06's gap. In our tests on 150 semiconductors to which it gave 1 to 4 eV, HSE06 missed the measured gap by 0.3 eV on average, and was up to about 1 eV too narrow in ionic ones.", "The remaining notes are on the crystal's structure and ground state.", "With spin–orbit coupling a gap in r²SCAN+rVV10 is usually too narrow, so it needn't be nearer the real one than the gap without."], "caution": "Some of these results are doubtful; see the notes after them.", "structure": {"cell": {"a": 3.776, "c": 18.574}, "sites": [["Hf", "1a", 0, 0, 0], ["Zr", "2c", 0, 0, 0.3333], ["Se", "2d", "1/3", "2/3", 0.0834], ["Se", "2d", "1/3", "2/3", 0.418], ["Se", "2d", "1/3", "2/3", 0.7515]], "relaxed_in": "r²SCAN+rVV10", "starting_structure": "a calculated one, made by putting other elements into a structure from the Materials Project or the Crystallography Open Database and relaxing it with the learned potential PET-OMat"}, "values": {"refractive_index_at_long_wavelengths": 3.17, "electronic_permittivity": 10.1, "refractive_index_at_589_nm": 4.39, "refractive_index_at_589_nm_by_polarisation": {"across c": 4.66, "along c": 3.81}, "birefringence_at_long_wavelengths": 0.504, "birefringence_at_589_nm": 0.841, "abbe_number": null, "onset_of_direct_absorption_at_1_per_μm_eV": 1.86, "onset_above_band_gap_eV": 0.86, "onset_of_direct_absorption_at_10_per_μm_eV": 2.03, "direct_absorption_at_589_nm_per_μm": 13, "efficiency_of_an_ideal_solar_cell_0.5_μm_thick_by_direct_absorption_percent": 11.4}, "ground_state": {"method": "r²SCAN+rVV10", "program": "dft", "energy_above_hull_meV_per_atom": 1, "magnetic_order": "none"}, "notes_on_the_results": {"notes": ["Every transition is moved up by 0.46 eV, which makes the least direct gap 1.81 eV, as in HSE06. The band gap in HSE06 is 1.00 eV, and without phonons nothing is absorbed between the two.", "The transition across r²SCAN+rVV10's least direct gap, at Γ, is weak: its Kane energy 2|p|²/m is 0.02 eV, as a mean over polarisations (0.04 across c and 0.00 along c). That is summed over the 4 transitions within about 0.03 eV of the lowest. The first transition at that point whose mean Kane energy is 1 eV or more lies 0.05 eV higher.", "Some polarisation reaches 1 per μm at 1.85 eV, and at 1.93 eV all of them do, a spread of 0.08 eV. By axis, it is first reached at 1.85 eV across c and 1.93 eV along c.", "Up to 9 eV, the mean ε₂, smoothed, has peaks of 17 at 2.6 eV and 10 at 6.3 eV.", "Light of 589 nm lies above the direct gap, so the index there is the real part of a complex one, which we haven't tested and which can change fast with the wavelength. The mean index doesn't rise from 656 nm to 486, where it is 4.19 and 4.11, so it has no Abbe number.", "Sunlight (AM1.5G) offers 48.5 mA/cm² above the band gap of 1.00 eV, of which a film 500 nm thick on a mirror, with no reflection at its front, absorbs 18.2 by direct transitions. With only the radiative loss of a perfect absorber with that gap, a film's efficiency would be 11.4%. With so indirect a gap a real film also absorbs with a phonon's help, as silicon does, and could be far more efficient.", "Spin–orbit coupling, which is left out, narrows the least direct gap by 0.18 eV, and may move the onsets by as much.", "The remaining notes are on the crystal's structure and ground state.", "The crystal's relaxation moved far from the starting structure.", "At its size, the gap in r²SCAN+rVV10 is typically 20 to 40% too narrow, by our tests, and can be under half the real one."]}, "run_times": {"this_property": ["HSE06 single point with band energies (9 atoms, 98 k-points, bands at 6 k-points): 41 s on 16 vCPUs (AMD EPYC).", "r²SCAN+rVV10 single point with independent-particle optics, 2 runs (9 atoms, 200 k-points): 38 s (1 k-point for the optics, 30 empty bands) and 14 min (58 empty bands) on 4 vCPUs (AMD EPYC).", "Together these used 71 vCPU-minutes."]}}